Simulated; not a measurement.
{"formula": "CaNi7O12", "space_group": "Im-3", "property": "vacancy", "of": {"defect": "Ni vacancy", "charge": 0}, "method": {"name": "r²SCAN+U (U = 2.4 eV on Ni) supercell, relaxed in a fixed cell", "program": "dft", "known_error": ""}, "notes": ["An element's sites are numbered in the order in which the structure lists them.", "The remaining notes are on the crystal's structure and ground state.", "r²SCAN+U can choose the wrong magnetic order, or give one to a crystal that really has none."], "caution": "The crystal's structure or ground state is in some doubt; see the notes after the results.", "structure": {"cell": {"a": 7.161}, "sites": [["Ca", "2a", 0, 0, 0], ["Ni", "6b", 0, 0.5, 0.5], ["Ni", "8c", 0.25, 0.25, 0.25], ["O", "24g", 0, 0.1789, 0.3116]], "relaxed_in": "r²SCAN+U (U = 2.4 eV on Ni)", "starting_structure": "a calculated one from the Open Quantum Materials Database"}, "values": {"formation_energy_with_its_atom_put_in_its_element_eV": null, "element_as": null, "change_of_net_moment_muB": null}, "ground_state": {"method": "r²SCAN+U", "program": "dft", "energy_above_hull_meV_per_atom": 72, "magnetic_order": "ferromagnetic"}, "notes_on_the_results": {"notes": ["Its energy isn't settled. It changes the moments of atoms over 5.1 Å away by up to 0.5 μB, so the supercell has left the crystal's magnetic state. In a supercell of 80 atoms that repeats every 10.1 Å, the calculation gave 4.76 eV for the vacancy on Ni2, against Ni's fitted energy. The cell's net moment changed by −4.00 μB. A lone vacancy's energy in this crystal may be very different, so nothing here counts as a value. A learned potential (PET-OMat) finds the crystal itself ready to distort, which may be its own error, so DFT started from the undistorted crystal. Other minima weren't looked for, and one may be lower.", "The remaining notes are on the crystal's structure and ground state.", "The Ni ions lie on a symmetry axis and, by a rough count from the net moment, may have their d level partly filled, and no run started from a Jahn–Teller distortion that alternates from ion to ion. So r²SCAN+U could have missed a gap that needs such a distortion, or an order of the orbitals or charges.", "The crystal comes out as a metal with its U, which suits insulators: a U favours moments, and an order of charges or orbitals that would open a gap can be missed."]}, "run_times": {"this_property": ["The learned potential PET-OMat, relaxations of a supercell with a vacancy (79 atoms, 2 defect positions): 68 s on 16 vCPUs (AMD EPYC).", "r²SCAN+U relaxation in a fixed cell, 3 runs (3×3×3 k-mesh, spin-polarised): from 82 s (80 atoms, 6 steps) to 1.8 min (79 atoms, 9 steps) on 16 vCPUs (AMD EPYC), summing to 4.6 min.", "r²SCAN+U single point, 3 runs (spin-polarised): from 16 s (20 atoms, 864 k-points) to 4.4 min (79 atoms, 6×6×6 k-mesh) on 16 vCPUs (AMD EPYC), summing to 8.5 min.", "r²SCAN+U single point (20 atoms, 108 k-points, spin-polarised): 15 s on 4 vCPUs (AMD EPYC).", "Together these used 3.8 vCPU-hours.", "Its runs, timed or not, include those on the perfect crystal, but not any shared ones behind its element's energy."]}}